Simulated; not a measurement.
{"formula": "LaY3Cr4O12", "space_group": "Pm", "property": "electric field gradients and quadrupole couplings", "method": {"name": "r²SCAN+U (U = 1 eV on Cr)", "program": "dft", "known_error": "In our tests on 74 crystals, none a known magnet or with a U, 83 quadrupole couplings lay typically 10% from the measured ones, but small ones can be far off, and in four salts with nearly degenerate d orbitals Fe's Mössbauer splittings were mostly 1.6 to 3 times too large."}, "notes": ["The gradients are for atoms at rest. Vzz is the tensor's principal value of largest size. A coupling is the size of eQVzz/h, for the isotope's tabulated quadrupole moment Q (Stone, IAEA, INDC(NDS)-0833, 2021). A site's number counts its element's sites in the structure's order.", "The gradients are those of the magnetic state, whose order, uneven filling of the orbitals or slight distortion can give a site a gradient or an asymmetry that the structure's symmetry forbids. Where it makes a site's atoms differ, the largest is given. An NQR line leaves out the hyperfine field of that order, which would split it.", "The remaining notes are on the crystal's structure and ground state.", "In our tests on oxides, the gap in r²SCAN with a U missed measured ones by 0.5 eV on average, and was about as often too wide as too narrow.", "r²SCAN+U can choose the wrong magnetic order, or give one to a crystal that really has none."], "values": {"sites": {"La": {"Vzz_1e21_V_per_m2": -11.0, "asymmetry": 0.45, "Vzz_axis": "at 53° to its shortest bond (to O)", "isotope": "139La", "quadrupole_coupling_size_MHz": 54.8, "highest_NQR_line_MHz": 11.5}, "Y1": {"Vzz_1e21_V_per_m2": -7.87, "asymmetry": 0.01}, "Y2": {"Vzz_1e21_V_per_m2": -7.15, "asymmetry": 0.11}, "Y3": {"Vzz_1e21_V_per_m2": -6.34, "asymmetry": 0.39}, "Cr1": {"Vzz_1e21_V_per_m2": 1.01, "asymmetry": 0.58, "isotope": "53Cr", "quadrupole_coupling_size_MHz": 3.65, "highest_NQR_line_MHz": 1.92}, "Cr2": {"Vzz_1e21_V_per_m2": -0.32, "asymmetry": 0.54, "isotope": "53Cr", "quadrupole_coupling_size_MHz": 1.15, "highest_NQR_line_MHz": 0.605}, "O1": {"Vzz_1e21_V_per_m2": 5.38, "asymmetry": 0.16, "isotope": "17O", "quadrupole_coupling_size_MHz": 3.33, "highest_NQR_line_MHz": 0.995}, "O2": {"Vzz_1e21_V_per_m2": 4.56, "asymmetry": 0.24, "isotope": "17O", "quadrupole_coupling_size_MHz": 2.82, "highest_NQR_line_MHz": 0.838}, "O3": {"Vzz_1e21_V_per_m2": 4.78, "asymmetry": 0.25, "isotope": "17O", "quadrupole_coupling_size_MHz": 2.96, "highest_NQR_line_MHz": 0.877}, "O4": {"Vzz_1e21_V_per_m2": 4.66, "asymmetry": 0.23, "isotope": "17O", "quadrupole_coupling_size_MHz": 2.88, "highest_NQR_line_MHz": 0.856}, "O5": {"Vzz_1e21_V_per_m2": 5.04, "asymmetry": 0.78, "isotope": "17O", "quadrupole_coupling_size_MHz": 3.12, "highest_NQR_line_MHz": 0.856}, "O6": {"Vzz_1e21_V_per_m2": 4.74, "asymmetry": 0.23, "isotope": "17O", "quadrupole_coupling_size_MHz": 2.93, "highest_NQR_line_MHz": 0.87}, "O7": {"Vzz_1e21_V_per_m2": 4.84, "asymmetry": 0.3, "isotope": "17O", "quadrupole_coupling_size_MHz": 3.0, "highest_NQR_line_MHz": 0.884}, "O8": {"Vzz_1e21_V_per_m2": 4.74, "asymmetry": 0.31, "isotope": "17O", "quadrupole_coupling_size_MHz": 2.93, "highest_NQR_line_MHz": 0.864}}}, "structure": {"cell": {"a": 5.317, "b": 7.621, "c": 5.53, "beta": 90.06}, "sites": [["La", "1a", 0.0008, 0, -0.0003], ["Y", "1a", 0.4741, 0, 0.5125], ["Y", "1b", 0.5067, 0.5, 0.3907], ["Y", "1b", 0.9749, 0.5, 0.8854], ["Cr", "2c", 0.4898, 0.2542, 0.9523], ["Cr", "2c", 0.9928, 0.2534, 0.4504], ["O", "1a", 0.5647, 0, 0.9167], ["O", "1a", 0.8883, 0, 0.4368], ["O", "1b", 0.0952, 0.5, 0.4832], ["O", "1b", 0.3853, 0.5, 0.9903], ["O", "2c", 0.1961, 0.209, 0.7428], ["O", "2c", 0.3006, 0.2021, 0.2573], ["O", "2c", 0.6933, 0.3063, 0.6559], ["O", "2c", 0.7929, 0.3066, 0.1527]], "relaxed_in": "r²SCAN+U (U = 1 eV on Cr)", "starting_structure": "a guess, made by putting other elements into another crystal's structure, and relaxing or resizing it with learned potentials"}, "ground_state": {"method": "r²SCAN+U", "program": "dft", "energy_above_hull_meV_per_atom": 13, "magnetic_order": "antiferromagnetic"}, "run_times": {"this_property": ["r²SCAN+U single point with electric field gradients (20 atoms, 180 k-points, spin-polarised): 76 s on 16 vCPUs (AMD EPYC)."]}}